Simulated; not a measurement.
{"formula": "Ba2SiO4", "space_group": "Pnma", "property": "point defect", "of": {"defect": "Cl on O's site", "site": ["O", "4c", 0.1941, 0.25, 0.4291]}, "method": {"name": "r²SCAN supercell at one k-point, searched from several starting structures in PBEsol, relaxed in VASP, given its energies by single points in our DFT code, corrected for its size, and set against HSE06's band edges, with VASP's changes of energy in a larger supercell of 112 atoms", "program": "VASP 6.6.1 for the supercells' structures, with our DFT code for their energies, our DFT code for the band edges and the permittivity, and pydefect 0.10.1 for the correction", "known_error": "Twenty donors' levels were 0.15 eV from measured ones on average, but the seven deeper than 0.1 eV were 0.4 off and the worst 1.4; formation energies were 0.5 eV off for Schottky and Frenkel pairs, nearly all in halides, and a like calculation of neutral oxygen vacancies was 0.8 eV off; those tests had no larger supercell. All those tests but the oxygen vacancies' had VASP's energies for the supercells, and not our DFT code's. The cells weren't relaxed again in our DFT code, which would usually change the energies only slightly. A capture's relaxation and emission peak are more sensitive to that."}, "notes": ["Only the nearest neighbours are listed, so longer bonds may be left out. An element's sites are numbered in the order in which the structure lists them. HSE06 often makes so wide a gap too narrow, by a few tenths of an eV or, in the widest, by over 2 eV, so levels may lie further from one edge or both than is given, and one just inside the true gap may be missed. The edges' error also passes into the formation energies of charged states, and of those with a shallow or localised carrier.", "The remaining notes are on the crystal's structure and ground state.", "The gap in r²SCAN is typically 20 to 30% too narrow, by our tests."], "structure": {"cell": {"a": 7.521, "b": 5.802, "c": 10.257}, "sites": [["Ba", "4c", 0.0086, 0.25, 0.1943], ["Ba", "4c", 0.3389, 0.25, 0.9155], ["Si", "4c", 0.272, 0.25, 0.5794], ["O", "4c", 0.1941, 0.25, 0.4291], ["O", "4c", 0.4885, 0.25, 0.584], ["O", "8d", 0.1929, 0.0189, 0.6498]], "relaxed_in": "r²SCAN", "starting_structure": "a calculated one from the Materials Project"}, "values": {"host_band_gap_eV": 6.42, "stable_charges": [1, -1], "further_charges_may_be_stable": true, "transition_levels": [{"charges": "+1/-1", "above_valence_band_eV": 4.95, "below_conduction_band_eV": 1.48}], "formation_energy_with_fermi_level_at_valence_band_top_eV": {"+1": -1.31, "0": 3.65, "-1": 8.58}, "formation_energy_with_fermi_level_in_mid_gap_eV": 1.9, "growth_for_these_energies": {"favours_the_defect": "most", "chemical_potentials_from_elements_at_0_K_eV": {"Cl": -3.54, "O": -4.79}, "in_equilibrium_with": ["elemental Si", "solid Ba₅SiO₄Cl₆ from the Materials Project"]}, "capture_of_a_carrier": {"charge_before": -1, "captures": "hole", "zero_phonon_line_eV": 4.93, "relaxation_energy_eV": 1.31, "mean_phonon_energy_meV": 69, "huang_rhys_factor": 19.1, "classical_barrier_to_nonradiative_capture_eV": 2.48, "emission_peak_if_radiative_eV": 3.62, "emission_width_at_300_K_eV": 0.76}}, "ground_state": {"method": "r²SCAN", "program": "our DFT code", "energy_above_hull_meV_per_atom": 0, "magnetic_order": "none"}, "notes_on_the_results": {"notes": ["Charges from +1 to −1 were calculated, in a supercell of 56 atoms whose images lie 9.5 Å apart. There, at one mean-value k-point, away from Γ, VASP relaxed 39 defect structures with PBEsol, and then, with r²SCAN, the best at each charge that the defect held. A relaxation stops, often at its first step in the second functional, once it is predicted to gain under 4 meV more in the first or 8 meV in the second, and that gain is counted. One that runs out of steps may have up to 50 meV left. The size correction (after Kumagai and Oba) uses a static permittivity of 12.5 to 18.2 by axis. Each of three sites of O had its own search through the charges. The numbers here are for the site O1, on which the defect costs least in r²SCAN, to within 0.05 eV, at a charge of −1.", "Aligned by the mean electrostatic potential, HSE06's valence-band top lies 0.78 eV below r²SCAN's, and its conduction-band bottom 0.29 eV above r²SCAN's, whose gap is 5.35 eV with the supercell's settings. Unless it is said below, a deep level stays put while those edges move, so its depth changes by that edge's shift.", "The formation energies and levels are from single points in our DFT code with r²SCAN, at the same k-point, on the structures that VASP relaxed: the perfect cell's and the defect's at charges of +1, 0 and −1. The elements' energies are our DFT code's too, as the chemical potentials are. The structures, the spins, the orbitals that decide which states count, the changes in the larger supercell and the relaxation that follows a capture are VASP's. So are r²SCAN's own gap and band edges above, and the energy by which the perfect crystal traps a carrier, which therefore compares only roughly with the energies here. Any other structure's energy is VASP's, plus the two codes' difference at the nearest of those charges.", "With r²SCAN, VASP also relaxed the states that are stable or nearly so in a larger supercell, of 112 atoms whose images lie 12.7 Å apart, and corrected them likewise. That changed their energies by −0.07 eV at +1, −0.07 eV at 0 and −0.06 eV at −1. The results include those changes, while the structures, the relaxation that follows a capture and any other state's energy are the first cell's. Counting from the valence-band top, the first cell alone gave (+1/−1) at 4.94 eV.", "The level (+1/−1) takes more than one electron at once, but there the charge 0 lies 0.02 eV higher, so near that a negative U isn't shown.", "At a charge of +1, it has 1 Si at 2.16 Å and 5 Ba at 2.89 to 3.10 Å, where O had 1 Si at 1.65 Å and 5 Ba at 2.68 to 3.11 Å. At a charge of −1, it has 5 Ba at 2.75 to 3.00 Å, 7 O at 2.76 to 3.18 Å and 1 Si at 2.92 Å, where O had 1 Si at 1.65 Å, 3 O at 2.63 to 2.73 Å and 5 Ba at 2.68 to 3.11 Å, and lies 0.4 Å off the site, and one Si atom has moved 0.9 Å away from the defect's site.", "At a charge of −1 the defect can capture a hole from the valence-band top, which frees 4.93 eV. The atoms then move, by 3.5 amu^½ Å in mass-weighted distance, and give 1.31 eV to phonons, so the emission peaks at 3.62 eV. Of that relaxation, 0.40 eV is the correction for the cell's size, mostly for the ions' polarisation beyond it. The motion and its forces are only those within the cell. By the forces that set off that motion, the phonons' mean energy is 69 meV, and so the Huang–Rhys factor is 19. That makes the band 0.71 eV wide at half its height in the cold, and 0.76 eV at 300 K. The two states' parabolas cross 2.5 eV up, which is the classical barrier to capture without light. Any error in HSE06's gap passes into these energies. This capture is at the level (0/−1), 4.93 eV above the valence-band top and 1.49 eV below the conduction-band bottom. That isn't among the levels above, since the state at a charge of 0 misses being stable by 0.02 eV where it comes nearest. In that state, with one unpaired electron and 92% of the atoms' spin on one Si, one Ba and three O, it has 1 Si at 2.65 Å, 5 O at 2.79 to 3.22 Å and 5 Ba at 2.80 to 3.03 Å, where O had 1 Si at 1.65 Å, 5 O at 2.63 to 3.40 Å and 5 Ba at 2.68 to 3.11 Å, and lies 0.3 Å off the site, and one Si atom has moved 0.7 Å away from the defect's site. Stiff modes rule the phonons' mean energy, so the Huang–Rhys factor is a lower bound. The hole is taken from its band's edge, though by this method it first traps itself in this crystal, by 0.72 eV, which would lower the zero-phonon line by as much. In our tests in GaN, this method's emission peaks were 0.15 to 0.9 eV too low.", "The levels on the other sites are only for information, and are from r²SCAN's energies in the first supercell, counted from HSE06's valence-band top. On O2 it costs 0.47 eV less in mid-gap, and has (+1/−1) at 5.30 eV. On O3 it costs 0.17 eV less in mid-gap, and has (+1/−1) at 5.07 eV.", "Cl₂ and O₂ are taken as no richer than at 1000 K and 1 bar, and all else is at 0 K. With the Fermi level less than 1.31 eV above the valence-band top its energy is below zero, so it would form until it had pushed the Fermi level back. The supercell's shape and volume were held, and the strain around this Cl reaches its images, so the formation energies may be too high or too low."]}, "run_times": {"this_property": ["Our DFT code, r²SCAN single point, 5 runs: from 16 s (56 atoms, 1 k-point, charged cell) to 45 s (28 atoms, 24 k-points) on 4 vCPUs, summing to 2.1 min.", "Our DFT code, HSE06 single point with band energies (28 atoms, 18 k-points, bands at 7 k-points): 2.0 min on 16 vCPUs (AMD EPYC 9R45).", "Our DFT code, r²SCAN single point with band energies (28 atoms, 54 k-points, bands at 4 k-points): 20 s on 4 vCPUs (Intel Xeon 6975P-C).", "Our DFT code, r²SCAN DFPT Γ-point phonons, permittivity and Born charges with their ground state (28 atoms, 24 k-points, further k-points of its own for the field's response): 4.1 min on 4 vCPUs (Intel Xeon 6975P-C).", "pydefect, finite-size charge corrections, 47 runs: 2 to 4 s each on 4 vCPUs, summing to 2.2 min.", "Its runs, timed or not, include those on the perfect crystal, and any on an element, but not those behind its hull of competing phases."]}}